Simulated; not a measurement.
{"material": "amorphous SiO₂/largely crystalline HfO₂ with an oxide layer of Ga, at 10.9×10¹⁴ cations/cm²", "family": "thinner and thicker dipole layers between amorphous silica and largely crystalline hafnia", "design": {"dopant": "Ga", "codopant": null, "share": 50, "cations": 12}, "added_cations_1e14_per_cm2": {"Ga": 10.88}, "method": "Learned potentials made this structure. NEP89 quenched the two films, and PET-MAD relaxed them, and then, with every mass set to 25 u, melted the middle of the stack at 5000 K, held it at 3200 K for 4.5 ps, cooled it to 1400 K in 9 ps and then to 100 K, and relaxed it. r²SCAN at 500 eV (PAW, Γ point, dipole correction) then relaxed it for up to 12 steps, towards 0.12 eV/Å. Atoms tagged 0 stayed where the potentials put them, and those tagged 2 moved as one body. The undoped stacks' and crystalline oxides' values were calculated beforehand in the DFT code, with the same PAW files. A threshold shift is the vacuum step of a blank, which is the same stack with a layer of HfO₂, less this stack's. The blank's layer has as many cations as this one. What HSE06 adds to the blank is taken from a blank with eight. No cell was tested for whether bonds still join the silica to the hafnia.", "check_against_measurements": "At this dose the method failed its check. With La, Al and Y, mean shifts from the blank were 0.37 V off, where predicting no shift gives 0.29, though the three came out in the measured order. From the stack with no layer, which wasn't the check's zero, they were 0.20 V off. The measured values were interpolated or scaled from other doses, and the other elements and quantities are unchecked at this one. No measured shift was compared for Ga.", "limits": "There is no silicon channel, gate metal or fixed charge, and the layer was put at the interface by hand. The potentials have no explicit long-range electrostatics. PET-MAD's energies favour large dipoles more than r²SCAN's do, so it probably exaggerates differences between layers. The slab's free faces can set its gap. The melt's height is fixed by an assumed volume for each oxide, which the added thickness mostly repeats.", "note": "This is one small glass. Its step scatters from glass to glass by 0.6 to 1.2 V, depending on the layer, so only the mean of many is a prediction. A state's shares are as the DFT code divides it among the atoms, and another division would give other shares.", "zero_of_the_shifts": "The blank only adds HfO₂ to HfO₂, which should shift nothing, yet its vacuum step lies 0.41 ± 0.05 V from that of the stack with no layer, for an unknown cause. So the zero of these shifts is unsure by about that much, and those from the blank were mostly more negative than the measured ones.", "threshold_shift_of_all_cells_V": {"mean": 0.132, "standard_error": 0.076, "cells": 128, "mean_from_the_stack_with_no_layer": 0.542}, "r2SCAN": {"vacuum_step_hafnia_less_silica_eV": -2.378, "slab_gap_eV": 3.701, "highest_filled_state_shares": {"O": 0.96, "Si": 0.03, "Hf": 0.0, "Ga": 0.02}, "lowest_empty_state_shares": {"O": 0.56, "Si": 0.02, "Hf": 0.1, "Ga": 0.32}, "threshold_shift_V": 0.447, "largest_force_left_eV_per_angstrom": 0.087, "dopants": {"Ga": {"effective_coordination_number": 4.28, "oxygen_bond_angstrom": 1.883, "share_of_its_oxygens_on_Si": 0.36, "share_of_its_oxygens_on_Hf": 0.45}}, "Si_O_Si_bridges": 42, "oxygens_on_one_Si": 12, "O_O_bonds": 0}, "structure_from_the_learned_potentials": {"cell_angstrom": [10.5, 10.5, 29.0], "elements": "O O O Si O Si O Si O O O Si Si O Si O Si O O Si O O O Si Si O O O Si Si O Si O Si O Si O Si O Si O O Si O Si O O O O Si O O O O O O O O O O Si O Si O Si O O O O O Si O O O O O Hf O Hf Hf Hf Hf O O O O Hf O O Hf O O Hf O O Hf O O Hf O O O Hf O O O O Hf O Hf Hf O O O Hf O Hf O Hf O Hf O O Hf O O O O O O O O O O Hf Hf O Hf O Hf O O Hf O O Ga O Ga O Ga O Ga O Ga Ga O Ga O O Ga O Ga O O Ga O O O O Ga Ga O O O", "tags": "000101100101110000010110110111000110101010011011010010101100001101010001111121112211212122222212221121112121221222111212111222212112112122122112111111111111111111111111111111", "positions_angstrom": [[5.747, 2.725, 7.61], [1.735, 3.892, 5.641], [0.318, 4.396, 7.788], [6.104, 3.293, 9.059], [6.294, 5.914, 7.47], [3.907, 4.858, 10.391], [2.458, 4.732, 9.657], [0.259, 4.372, 6.16], [9.318, 0.576, 5.379], [6.55, 5.4, 12.402], [5.131, 6.697, 5.374], [0.654, 9.16, 12.054], [0.89, 5.01, 9.244], [1.802, 4.871, 12.482], [8.843, 1.992, 6.04], [10.344, 5.91, 5.757], [7.461, 5.685, 8.572], [9.013, 8.357, 6.019], [1.593, 8.544, 7.743], [6.352, 9.39, 11.057], [6.5, 4.325, 5.419], [5.585, 9.021, 9.697], [9.774, 10.068, 12.342], [5.953, 2.95, 6.021], [1.464, 8.091, 9.308], [6.326, 8.007, 11.918], [3.918, 0.04, 8.606], [10.495, 4.509, 10.525], [10.073, 5.32, 14.753], [4.183, 8.95, 8.94], [9.634, 3.344, 5.55], [9.035, 6.769, 6.221], [1.346, 0.962, 8.412], [0.444, 4.096, 12.061], [5.647, 2.354, 12.986], [6.416, 5.857, 5.84], [0.55, 8.824, 10.452], [2.049, 9.017, 6.261], [6.083, 2.195, 10.247], [10.226, 0.905, 8.443], [7.101, 6.418, 9.975], [4.352, 7.884, 7.713], [3.193, 3.701, 6.369], [0.849, 6.619, 9.173], [6.123, 6.49, 11.297], [0.735, 9.336, 5.403], [2.974, 8.354, 9.851], [4.54, 6.299, 10.863], [9.304, 1.963, 7.609], [5.158, 1.685, 11.494], [8.743, 6.346, 7.794], [9.842, 10.011, 7.716], [9.926, 4.58, 13.293], [4.4, 3.028, 5.456], [7.829, 9.895, 10.634], [3.531, 5.275, 6.85], [4.952, 4.371, 9.281], [4.17, 3.861, 11.641], [7.236, 1.981, 5.705], [2.794, 10.474, 6.368], [9.833, 9.723, 6.116], [7.792, 6.409, 5.266], [8.903, 0.452, 11.202], [8.397, 1.602, 12.218], [3.943, 6.858, 6.476], [9.791, 0.989, 9.985], [7.516, 4.09, 8.889], [0.679, 7.898, 13.044], [2.828, 7.73, 5.663], [3.059, 2.506, 7.491], [2.815, 0.906, 7.721], [3.614, 1.444, 11.153], [0.778, 10.295, 18.392], [4.369, 10.244, 14.341], [0.644, 4.941, 18.221], [9.258, 2.816, 19.987], [0.535, 5.565, 23.304], [0.084, 2.502, 17.808], [9.245, 4.258, 18.063], [0.281, 1.454, 19.508], [2.286, 8.229, 22.199], [7.534, 5.566, 23.304], [2.758, 2.095, 13.837], [9.324, 9.276, 16.707], [7.535, 6.818, 21.72], [9.001, 0.316, 19.386], [9.284, 8.229, 22.202], [5.77, 2.625, 20.182], [7.532, 4.094, 21.916], [5.781, 2.978, 22.206], [0.533, 9.344, 21.916], [9.283, 4.418, 23.731], [7.536, 0.313, 23.31], [7.532, 1.567, 21.728], [6.117, 8.254, 16.146], [0.534, 0.312, 23.31], [5.789, 9.666, 23.731], [2.284, 4.416, 23.733], [2.458, 3.863, 18.171], [2.197, 2.397, 19.827], [7.537, 9.347, 21.913], [5.707, 8.058, 20.055], [7.59, 6.708, 19.547], [4.009, 7.572, 18.078], [5.779, 1.61, 23.682], [7.509, 8.373, 18.284], [2.282, 6.858, 23.671], [0.64, 6.46, 19.625], [5.784, 6.861, 23.674], [4.033, 5.565, 23.302], [5.645, 3.478, 16.829], [4.031, 4.092, 21.914], [9.282, 9.664, 23.734], [9.286, 1.608, 23.682], [2.36, 8.873, 18.127], [9.38, 7.993, 20.08], [8.057, 7.668, 16.344], [2.281, 1.606, 23.684], [5.504, 9.081, 18.21], [5.781, 4.42, 23.728], [4.19, 1.395, 19.616], [4.071, 2.559, 18.033], [1.829, 1.125, 16.308], [2.282, 2.975, 22.209], [0.534, 6.817, 21.718], [4.034, 6.818, 21.718], [2.286, 9.663, 23.729], [5.975, 5.517, 19.423], [9.286, 6.859, 23.676], [1.546, 8.938, 15.946], [0.574, 7.731, 18.136], [0.534, 1.565, 21.727], [2.608, 5.266, 19.644], [0.717, 2.492, 12.08], [9.282, 2.977, 22.208], [4.251, 6.428, 19.676], [4.031, 1.566, 21.726], [5.787, 8.229, 22.2], [8.146, 6.005, 17.528], [4.036, 0.313, 23.309], [4.039, 9.345, 21.915], [7.401, 3.044, 17.942], [7.474, 1.718, 19.548], [0.534, 4.092, 21.916], [2.102, 3.771, 16.148], [5.885, 4.247, 13.596], [10.146, 1.195, 15.098], [1.557, 7.69, 14.598], [5.073, 1.879, 15.705], [8.882, 0.885, 13.821], [9.068, 6.578, 15.0], [4.462, 8.691, 15.376], [6.578, 4.152, 15.281], [5.87, 0.894, 14.198], [3.065, 5.403, 15.581], [1.872, 10.098, 12.468], [3.076, 3.775, 13.112], [9.818, 4.124, 15.889], [4.072, 4.939, 17.169], [0.381, 10.319, 16.22], [3.974, 9.714, 16.866], [0.625, 2.639, 15.947], [2.258, 7.871, 20.053], [7.442, 0.166, 14.604], [2.142, 1.336, 12.21], [6.034, 0.436, 18.85], [3.37, 7.245, 14.984], [1.117, 5.936, 15.062], [5.715, 0.144, 11.883], [9.588, 9.162, 18.623], [3.389, 1.061, 15.362], [9.206, 5.452, 19.747], [4.146, 4.638, 14.294], [3.581, 10.07, 19.267]]}, "structure_after_r2SCAN": {"cell_angstrom": [10.5, 10.5, 29.0], "elements": "O O O Si O Si O Si O O O Si Si O Si O Si O O Si O O O Si Si O O O Si Si O Si O Si O Si O Si O Si O O Si O Si O O O O Si O O O O O O O O O O Si O Si O Si O O O O O Si O O O O O Hf O Hf Hf Hf Hf O O O O Hf O O Hf O O Hf O O Hf O O Hf O O O Hf O O O O Hf O Hf Hf O O O Hf O Hf O Hf O Hf O O Hf O O O O O O O O O O Hf Hf O Hf O Hf O O Hf O O Ga O Ga O Ga O Ga O Ga Ga O Ga O O Ga O Ga O O Ga O O O O Ga Ga O O O", "tags": "000101100101110000010110110111000110101010011011010010101100001101010001111121112211212122222212221121112121221222111212111222212112112122122112111111111111111111111111111111", "positions_angstrom": [[5.747, 2.725, 7.61], [1.735, 3.892, 5.641], [0.318, 4.396, 7.788], [6.108, 3.3, 9.043], [6.294, 5.914, 7.47], [3.921, 4.865, 10.384], [2.483, 4.736, 9.64], [0.259, 4.372, 6.16], [9.318, 0.576, 5.379], [6.535, 5.409, 12.415], [5.131, 6.697, 5.374], [0.54, 9.098, 11.933], [0.916, 4.989, 9.215], [1.77, 4.72, 12.446], [8.843, 1.992, 6.04], [10.344, 5.91, 5.757], [7.461, 5.685, 8.572], [9.013, 8.357, 6.019], [1.593, 8.544, 7.743], [6.339, 9.363, 11.011], [6.5, 4.325, 5.419], [5.547, 8.967, 9.688], [9.674, 10.006, 12.266], [5.953, 2.95, 6.021], [1.441, 8.079, 9.282], [6.35, 8.009, 11.914], [3.918, 0.04, 8.606], [10.515, 4.4, 10.433], [9.944, 5.17, 14.522], [4.147, 8.944, 8.93], [9.634, 3.344, 5.55], [9.035, 6.769, 6.221], [1.346, 0.962, 8.412], [0.433, 3.948, 11.949], [5.628, 2.308, 12.907], [6.416, 5.857, 5.84], [0.465, 8.863, 10.324], [2.049, 9.017, 6.261], [6.078, 2.172, 10.195], [10.226, 0.905, 8.443], [7.103, 6.416, 9.977], [4.352, 7.884, 7.713], [3.193, 3.701, 6.369], [0.849, 6.597, 9.192], [6.128, 6.49, 11.295], [0.735, 9.336, 5.403], [2.939, 8.352, 9.853], [4.539, 6.305, 10.876], [9.304, 1.963, 7.609], [5.136, 1.664, 11.417], [8.743, 6.346, 7.794], [9.842, 10.011, 7.716], [9.834, 4.438, 13.073], [4.4, 3.028, 5.456], [7.787, 9.886, 10.518], [3.531, 5.275, 6.85], [4.975, 4.391, 9.282], [4.188, 3.844, 11.621], [7.236, 1.981, 5.705], [2.794, 10.474, 6.368], [9.833, 9.723, 6.116], [7.792, 6.409, 5.266], [8.844, 0.436, 11.124], [8.311, 1.563, 12.142], [3.943, 6.858, 6.476], [9.782, 0.996, 9.972], [7.516, 4.09, 8.889], [0.522, 7.759, 12.809], [2.828, 7.73, 5.663], [3.059, 2.506, 7.491], [2.815, 0.906, 7.721], [3.594, 1.413, 11.073], [0.605, 10.124, 18.024], [4.287, 10.124, 14.079], [0.455, 4.858, 17.825], [9.093, 2.545, 19.643], [0.357, 5.269, 22.921], [0.104, 2.412, 17.552], [9.084, 4.071, 17.703], [0.118, 1.228, 19.179], [2.108, 7.934, 21.816], [7.356, 5.27, 22.921], [2.764, 1.934, 13.735], [9.176, 9.075, 16.326], [7.358, 6.522, 21.337], [8.829, 0.083, 18.982], [9.106, 7.933, 21.819], [5.604, 2.393, 19.796], [7.355, 3.798, 21.533], [5.604, 2.682, 21.823], [0.356, 9.048, 21.533], [9.105, 4.122, 23.348], [7.358, 0.018, 22.927], [7.354, 1.272, 21.345], [5.936, 8.057, 15.835], [0.357, 0.017, 22.927], [5.611, 9.37, 23.348], [2.106, 4.12, 23.351], [2.161, 3.634, 17.912], [2.027, 2.159, 19.545], [7.359, 9.051, 21.53], [5.523, 7.739, 19.654], [7.393, 6.46, 19.155], [3.811, 7.41, 17.68], [5.601, 1.314, 23.299], [7.357, 8.185, 17.939], [2.105, 6.562, 23.289], [0.436, 6.272, 19.259], [5.606, 6.565, 23.291], [3.855, 5.27, 22.919], [5.48, 3.398, 16.67], [3.853, 3.797, 21.531], [9.104, 9.369, 23.351], [9.108, 1.312, 23.299], [2.188, 8.689, 17.792], [9.186, 7.745, 19.717], [7.893, 7.502, 15.975], [2.104, 1.31, 23.302], [5.344, 8.863, 17.86], [5.604, 4.124, 23.345], [4.017, 1.182, 19.242], [3.838, 2.397, 17.71], [1.729, 0.961, 16.055], [2.104, 2.68, 21.826], [0.356, 6.521, 21.336], [3.857, 6.522, 21.336], [2.109, 9.368, 23.346], [5.795, 5.24, 18.909], [9.109, 6.563, 23.293], [1.428, 8.784, 15.67], [0.364, 7.591, 17.803], [0.356, 1.27, 21.344], [2.352, 5.014, 19.399], [0.707, 2.35, 11.997], [9.104, 2.682, 21.825], [4.031, 6.132, 19.188], [3.853, 1.271, 21.344], [5.609, 7.934, 21.817], [8.023, 5.842, 17.185], [3.859, 0.017, 22.926], [3.861, 9.05, 21.532], [7.278, 2.84, 17.632], [7.308, 1.474, 19.174], [0.356, 3.797, 21.534], [1.975, 3.637, 15.853], [5.812, 4.18, 13.494], [10.0, 1.059, 14.953], [1.419, 7.532, 14.334], [5.042, 1.732, 15.56], [8.746, 0.742, 13.7], [8.904, 6.403, 14.68], [4.32, 8.537, 15.03], [6.484, 4.095, 15.195], [5.785, 0.77, 14.03], [2.892, 5.302, 15.419], [1.776, 9.974, 12.419], [3.049, 3.616, 13.054], [9.684, 3.938, 15.606], [3.782, 4.874, 17.098], [0.27, 10.16, 15.977], [3.836, 9.602, 16.525], [0.564, 2.466, 15.633], [2.089, 7.627, 19.667], [7.326, -0.025, 14.447], [2.136, 1.192, 12.132], [5.849, 0.21, 18.498], [3.226, 7.088, 14.687], [0.943, 5.83, 14.898], [5.701, 0.125, 11.819], [9.372, 8.923, 18.243], [3.368, 0.849, 15.275], [9.003, 5.199, 19.404], [4.092, 4.477, 14.278], [3.396, 9.857, 18.937]]}, "run_times": ["melt and quench of 2 cells with the learned potential PET-MAD, 64 runs (174 atoms): 2,351 to 6,699 s each on 4 vCPUs (AMD EPYC, Intel Xeon).", "r²SCAN relaxation, 128 runs (174 atoms): 99 to 1,350 s each on 16 vCPUs (AMD EPYC, Intel Xeon).", "HSE06 single point, 4 runs (174 atoms): 418 to 975 s each on 16 vCPUs (AMD EPYC, Intel Xeon)."]}